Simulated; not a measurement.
{"film": "amorphous In–Ga oxide (In:Ga = 1:1)", "defect": "one H in an oxygen vacancy", "method": "Plane-wave PAW DFT in VASP 6.6.1, with the potentials In_d, Ga_d_GW, Zn, O and H, at 450 eV, in a periodic amorphous cell of about 72 metal atoms, made self-consistent at the one k-point (¼, ¼, ¼). Each run begins with a rough one in PBEsol, which in a charged cell gives a BRMIX warning, as it starts from neutral atoms. Every run is a single point at a structure that r²SCAN relaxed in our DFT code, in a cell that a learned potential had quenched. A defect's structure is a minimum from a search about one site. It needn't be the lowest there, nor its charge the stable one. The cell has one defect for about 100 O, and a uniform background cancels any charge. Its O are matched to the perfect film's by the least movement, which also names any vacant site, and a distance from the defect is from the nearest of that site and its H. r²SCAN and LAK are meta-GGAs, and HSE06 is a screened hybrid. A quadrupole coupling, as NMR sees it, is C_Q = eQV_zz/h, where V_zz is the largest principal value in size of the electric field gradient at the nucleus, with the atoms at rest and no spin. η is that tensor's asymmetry, from 0 to 1, and near 1 the sign of C_Q means little. Q is 2.85783 for ²H, −25.58 for ¹⁷O, 772 for ¹¹⁵In, 107 for ⁷¹Ga and 122 for ⁶⁷Zn, in mb (Pyykkö, Mol. Phys. 116, 1328, 2018), the last good to 8%. The cores are frozen, so their polarisation is left out. The atoms described are any H, any hydroxyl's O, the nearest metal to any H on metal and, where electrons are trapped, the nearby metal or pair of metals whose spheres gain most s electrons in r²SCAN. Beside an H, those must also match the metals that hold the electrons in our DFT code. If that leaves no O or no metal, the most changed one is added, which is that within 4 Å whose 1s level the defect moves most, up or down. In, Ga and Zn count as bonded to O within 2.65, 2.35 and 2.5 Å, and to H within 2.45, 2.2 and 2.25, and H to O within 1.3.", "film's_making": "The film is modelled by 8 cubic, periodic and stoichiometric cells of 180 atoms, with no surface and no hydrogen of their own. A learned potential cooled each from a melt, at 10 K/ps from 1,900 to 700 K, at no pressure. r²SCAN relaxed the cells to zero pressure, though a cube keeps a shear stress of about 1 GPa, and aged them: it put a vacancy (neutral, and +2) or a proton at each O, or a hydride beside each metal atom, relaxed, undid that and relaxed again, and kept any form that was over 0.04 eV lower with no O–O or metal–metal bond. A wider search can still find lower ones. A sputtered or ALD film isn't made so, and its structure may differ.", "known_errors": "Against PySCF's r²SCAN with all electrons in 11 small molecules, the gradients at In, Ga and Zn were on average 10 to 12% too small with the usual potentials, and 2 to 4% with semicore ones, which free the next s and p shells. With either they were about 4% too small at O, and 3% too large at H. In four cells of amorphous InGaZnO₄, semicore potentials raised In's by 10%, Ga's by 9% and Zn's by 4%. No value here is corrected for that. In five defects' cells with the usual potentials, a cutoff of 600 eV or four k-points moved an element's in r²SCAN by under 1% on average. No larger cell was tried, and no second code has repeated a film.", "lab_check": "Against seven measured couplings of Zn, Ga and O in crystalline oxides and hydroxides, r²SCAN's median miss was 20%, which misses our bar of 15%, LAK's 20% and HSE06's 18%. r²SCAN's were 20 to 26% too small at three Ga, 43% at the one Zn, and up to 17% too large at three O. With semicore potentials, which we tried afterwards, its median miss was 18%. We found none at In or H, or in a film.", "series": "Quadrupole couplings: single H atoms in oxygen vacancies in amorphous In–Ga oxide (In:Ga = 1:1)", "cell": {"name": "cell 6, site 109", "atoms_with_no_defect": "In36 Ga36 O108", "side_Å": 13.23, "film's_density_g/cm³": 6.02}, "charge": "+1", "hydrogen_is": "H on metal", "metals_about_the_vacant_site_in_the_perfect_film": "InGa2", "atoms_within_4_Å_of_the_defect_or_described_below,_by_their_numbers_in_this_cell,_xyz_in_Å": "the vacant site: 0.19 -0.18 -0.16; H 179: 0.00 0.00 0.00; Ga 63: -1.08 0.80 0.81; In 12: 0.27 -0.84 -2.37; O 128: 2.18 -0.31 -1.59; O 120: -0.04 1.29 -2.33; O 173: -2.21 -0.65 1.40; Ga 48: 2.81 -1.22 -0.18; O 162: 0.06 2.90 0.18; O 74: -2.32 1.78 -0.27; O 75: 1.99 -2.06 1.24; O 169: -1.10 1.54 2.50; O 89: -1.42 -2.77 -1.38; O 83: 1.47 -0.14 3.05; In 4: -2.56 -2.26 0.26; In 31: 1.05 2.95 -1.73; O 166: -1.49 -0.47 -3.49; O 93: 3.78 -0.17 0.95; Ga 64: -1.60 3.44 -0.53; O 144: 1.07 -2.73 -2.88", "about_this_form": ["A wider search in r²SCAN has since found a lower form at this site and charge."], "nuclei": [{"nucleus": "²H of atom 179", "is": "an H on metal", "neighbours_(and_how_many_O_each_metal_has)": "Ga at 1.57 Å (3 O); nearest O at 2.66 and 2.69 Å", "C_Q_MHz": {"r²SCAN": 0.078, "LAK": 0.082, "HSE06": 0.079}, "η": {"r²SCAN": 0.05, "LAK": 0.04, "HSE06": 0.06}}, {"nucleus": "¹⁷O of atom 83", "is": "the most changed O within 4 Å", "neighbours_(and_how_many_O_each_metal_has)": "Ga at 1.85 Å (5 O), Ga at 1.90 Å (6 O), Ga at 1.95 Å (5 O)", "from_the_defect_Å": 3.39, "in_the_perfect_film": "Ga at 1.86 Å (5 O), Ga at 1.94 Å (6 O), Ga at 1.96 Å (5 O)", "moved_from_there_Å": 0.09, "in_the_perfect_film_in_r²SCAN": {"C_Q_MHz": 3.97, "η": 0.71}, "C_Q_MHz": {"r²SCAN": 4.55, "LAK": 4.3, "HSE06": 4.63}, "η": {"r²SCAN": 0.49, "LAK": 0.51, "HSE06": 0.5}}, {"nucleus": "⁷¹Ga of atom 63", "is": "the nearest metal to an H on metal", "neighbours": "O at 1.85, 1.91 and 1.93 Å; H at 1.57 Å; nearest metal Ga at 3.00 Å", "from_the_defect_Å": 1.57, "in_the_perfect_film": "O at 1.85, 1.85, 1.89 and 1.90 Å; nearest metal Ga at 3.00 Å", "moved_from_there_Å": 0.05, "in_the_perfect_film_in_r²SCAN": {"C_Q_MHz": -14.5, "η": 0.71}, "C_Q_MHz": {"r²SCAN": -27.6, "LAK": -27.6, "HSE06": -28.3}, "η": {"r²SCAN": 0.24, "LAK": 0.25, "HSE06": 0.24}}], "other_atoms_within_4_Å": {"columns": "the atom (and its neighbours), its distance from the defect in Å, C_Q in MHz in the perfect film in r²SCAN, the same here in r²SCAN, LAK and HSE06, and η here in r²SCAN", "rows": ["In 12 (5 O, was 6 O) 2.31 236 357 353 376 0.36", "O 128 (InGa2, was In2Ga2) 2.46 -3.86 5.39 5.02 5.60 0.57", "O 120 (In2Ga) 2.62 5.34 5.25 4.89 5.47 0.24", "O 173 (In2Ga) 2.70 5.96 5.80 5.33 6.07 0.66", "Ga 48 (4 O) 2.82 26.3 23.0 23.0 23.8 0.88", "O 162 (In2Ga) 2.90 2.73 3.05 2.97 3.16 0.47", "O 74 (InGa2) 2.94 5.54 5.53 5.10 5.77 0.16", "O 75 (InGa2) 2.96 4.97 3.68 3.44 3.78 0.42", "O 169 (InGa2) 3.14 -6.01 -5.75 -5.48 -5.94 0.73", "O 89 (In3) 3.28 -3.90 -3.73 -3.39 -3.97 0.83", "In 4 (4 O) 3.42 329 348 343 370 0.63", "In 31 (5 O) 3.57 422 421 414 438 0.18", "O 166 (InGa2) 3.74 4.11 4.07 3.74 4.28 0.26", "O 93 (Ga3) 3.76 5.17 4.92 4.51 5.15 0.65", "Ga 64 (4 O) 3.83 22.0 22.4 22.4 23.2 0.25", "O 144 (In2Ga) 3.83 5.20 4.87 4.40 5.20 0.39"]}, "run_times": ["r²SCAN ground state, with core levels and field gradients, in VASP, 2 runs (180 atoms): 664 to 775 s each on 16 vCPUs (AMD EPYC).", "LAK ground state, with core levels and field gradients, in VASP (180 atoms): 596 s on 16 vCPUs (AMD EPYC).", "HSE06 ground state, with core levels and field gradients, in VASP (180 atoms): 3,171 s on 16 vCPUs (AMD EPYC)."]}